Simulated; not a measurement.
{"material": "amorphous SiO₂/largely crystalline HfO₂ with an oxide layer of 75% Mo and 25% P", "family": "dipole layers between amorphous silica and largely crystalline hafnia", "design": {"dopant": "Mo", "codopant": "P", "share": 25}, "added_cations_1e14_per_cm2": {"Mo": 5.44, "P": 1.81}, "method": "Learned potentials made this structure. NEP89 quenched the two films, and PET-MAD relaxed them, and then, with every mass set to 25 u, melted the middle of the stack at 5000 K, held it at 3200 K for 4.5 ps, cooled it to 1400 K in 9 ps and then to 100 K, and relaxed it. r²SCAN at 500 eV (PAW, Γ point, dipole correction) then relaxed it for up to 12 steps, towards 0.12 eV/Å. Atoms tagged 0 stayed where the potentials put them, and those tagged 2 moved as one body. The undoped stacks' and crystalline oxides' values were calculated beforehand in the DFT code, with the same PAW files. A threshold shift is the vacuum step of a blank, which is the same stack with a layer of HfO₂, less this stack's. In trials with P alone, no chain of bonds joined the silica to the hafnia in 3 of 16 cells. The shift of such a cell is that of two separate faces with the oxide between them, and not of a bonded gate stack.", "check_against_measurements": "This method missed its check: for six elements, differences between mean shifts were 0.32 V off, where 0.25 was allowed and predicting no change gives 0.44. That supports a large change's direction, and not its size. The other quantities are unchecked. No measured shift was compared for Mo. No measured shift was compared for P.", "limits": "There is no silicon channel, gate metal or fixed charge, and the layer was put at the interface by hand. The potentials have no explicit long-range electrostatics. PET-MAD's energies favour large dipoles more than r²SCAN's do, so it probably exaggerates differences between layers. The slab's free faces can set its gap. The melt's height is fixed by an assumed volume for each oxide, which the added thickness mostly repeats.", "note": "This is one small glass. Its step scatters from glass to glass by 0.6 to 1.2 V, depending on the layer, so only the mean of many is a prediction. A state's shares are as the DFT code divides it among the atoms, and another division would give other shares.", "zero_of_the_shifts": "The blank only adds HfO₂ to HfO₂, which should shift nothing, yet its vacuum step lies 0.26 ± 0.05 V from that of the stack with no layer, for an unknown cause. So the zero of these shifts is unsure by about that much, and those from the blank were mostly more negative than the measured ones. This layer's mean shift is negative from the blank and positive from the stack with no layer, so the calculation doesn't show which way it moves a threshold.", "r2SCAN": {"vacuum_step_hafnia_less_silica_eV": -0.644, "slab_gap_eV": 1.891, "highest_filled_state_shares": {"O": 0.95, "Si": 0.0, "Hf": 0.05, "Mo": 0.0, "P": 0.0}, "lowest_empty_state_shares": {"O": 0.4, "Si": 0.01, "Hf": 0.03, "Mo": 0.56, "P": 0.0}, "threshold_shift_V": -0.123, "largest_force_left_eV_per_angstrom": 0.072, "dopants": {"Mo": {"effective_coordination_number": 4.15, "oxygen_bond_angstrom": 1.8, "share_of_its_oxygens_on_Si": 0.19, "share_of_its_oxygens_on_Hf": 0.67}, "P": {"effective_coordination_number": 3.89, "oxygen_bond_angstrom": 1.532, "share_of_its_oxygens_on_Si": 0.38, "share_of_its_oxygens_on_Hf": 0.38}}, "Si_O_Si_bridges": 42, "oxygens_on_one_Si": 12, "O_O_bonds": 0}, "structure_from_the_learned_potentials": {"cell_angstrom": [10.5, 10.5, 31.0], "elements": "O Si Si O O Si Si O O Si O O O O O O Si Si O O O O O Si O O O O O Si O O Si Si Si O O O O O Si O Si O O Si O Si O O O O O O Si Si Si O Si O Si O O O O O Si Si Si O O O O O Hf O O O O O Hf O Hf O Hf O O O O Hf O O O O O Hf O Hf Hf O Hf O O Hf Hf O O O O Hf O O Hf O O Hf Hf O Hf Hf O Hf Hf O O O Hf O O O O Hf O Hf O O Hf Hf O O O O O O O Mo O O Mo O Mo Mo O O P O O O O O O P O O O O O O O O Mo Mo O O O", "tags": "1000100101101101111100110000111110100111001011001001100111001011001001112222122121212212112222211222212112121122122112121111112121122112221111111111111111111111111111111111111", "positions_angstrom": [[3.408, 2.758, 10.498], [0.858, 0.258, 6.761], [0.683, 7.931, 6.413], [0.767, 7.976, 8.044], [0.671, 1.369, 21.961], [5.648, 7.048, 6.668], [1.409, 3.101, 6.826], [2.926, 6.083, 10.767], [6.904, 7.275, 5.616], [4.556, 1.456, 13.891], [2.895, 8.097, 12.241], [8.52, 2.298, 8.289], [5.734, 2.092, 12.944], [8.182, 2.018, 13.717], [2.857, 6.079, 8.133], [4.809, 10.339, 13.917], [7.464, 8.771, 18.302], [7.182, 1.484, 12.523], [9.764, 8.734, 9.664], [5.431, 8.604, 11.92], [10.346, 3.455, 6.568], [1.143, 9.414, 5.879], [9.231, 2.815, 15.908], [2.864, 9.139, 10.996], [4.306, 6.373, 6.012], [8.108, 4.556, 7.067], [7.948, 8.412, 7.7], [8.141, 2.042, 5.816], [7.149, 10.368, 12.749], [8.025, 2.904, 9.768], [10.092, 6.396, 10.87], [3.221, 8.391, 9.554], [6.163, 8.036, 10.613], [8.178, 8.204, 6.08], [8.299, 1.606, 15.291], [1.36, 10.481, 8.284], [1.685, 6.778, 5.885], [3.189, 1.827, 13.091], [6.312, 9.369, 9.677], [1.746, 5.956, 13.01], [8.206, 0.493, 6.369], [6.148, 6.028, 7.816], [10.199, 4.817, 11.169], [6.993, 0.261, 7.464], [3.581, 0.066, 11.222], [5.948, 9.374, 13.256], [1.627, 2.932, 8.413], [8.802, 3.104, 6.892], [1.33, 9.431, 10.663], [5.395, 8.51, 7.397], [6.852, 3.969, 9.318], [1.37, 1.677, 10.954], [5.192, 6.903, 9.928], [9.749, 0.4, 6.883], [2.838, 5.842, 6.539], [1.826, 2.982, 10.022], [9.046, 7.324, 10.021], [7.674, 7.565, 10.909], [6.639, 9.308, 8.132], [1.596, 1.596, 6.193], [2.922, 1.534, 11.512], [2.412, 4.269, 6.253], [6.264, 8.198, 14.295], [7.571, 1.902, 10.987], [9.667, 7.594, 5.89], [8.064, 9.692, 5.374], [3.604, 6.793, 9.469], [0.899, 9.18, 9.134], [7.376, 5.182, 8.384], [8.496, 6.195, 8.961], [9.203, 3.817, 10.375], [1.13, 4.266, 10.696], [4.637, 6.588, 23.814], [4.307, 8.337, 25.625], [3.158, 10.088, 25.199], [7.115, 4.838, 25.579], [0.642, 4.78, 21.979], [9.56, 8.34, 25.622], [7.158, 10.091, 23.62], [7.282, 5.659, 15.548], [0.494, 1.338, 24.093], [0.313, 3.959, 17.478], [5.751, 4.837, 24.101], [3.612, 7.368, 15.157], [3.161, 3.087, 25.197], [1.863, 4.843, 25.575], [5.87, 8.128, 22.024], [7.164, 6.582, 23.618], [8.339, 4.804, 20.899], [5.442, 6.392, 14.489], [4.634, 3.088, 23.806], [4.633, 10.09, 23.815], [9.885, 6.591, 23.809], [1.862, 1.338, 25.565], [9.559, 4.843, 25.626], [2.035, 10.293, 21.48], [0.978, 3.326, 19.742], [8.414, 6.588, 25.202], [5.749, 1.34, 24.104], [9.557, 1.334, 25.621], [8.412, 3.089, 25.207], [5.931, 4.286, 17.594], [1.909, 3.092, 23.613], [6.094, 9.877, 21.095], [4.952, 4.554, 19.522], [7.164, 3.088, 23.621], [8.83, 2.373, 20.337], [9.885, 3.092, 23.817], [8.127, 10.495, 20.938], [1.529, 2.173, 18.15], [9.878, 10.088, 23.804], [7.118, 8.337, 25.571], [1.825, 3.02, 21.572], [1.909, 10.085, 23.612], [1.913, 6.587, 23.613], [7.216, 3.126, 21.459], [9.735, 4.273, 19.51], [4.303, 1.342, 25.625], [7.08, 6.65, 21.278], [3.161, 6.587, 25.2], [5.926, 1.384, 21.851], [5.454, 0.563, 17.179], [0.13, 6.718, 21.421], [8.685, 9.862, 18.449], [2.353, 1.05, 19.577], [9.781, 5.185, 15.511], [0.5, 4.842, 24.098], [6.854, 8.486, 19.772], [1.866, 8.34, 25.569], [8.835, 7.427, 21.456], [1.086, 8.399, 21.908], [8.412, 10.087, 25.201], [7.115, 1.342, 25.58], [4.3, 1.573, 20.248], [0.285, 10.071, 20.196], [4.305, 4.834, 25.62], [0.498, 8.341, 24.094], [5.747, 8.339, 24.101], [1.122, 8.639, 16.069], [3.17, 1.508, 21.963], [2.27, 3.19, 16.193], [5.946, 4.844, 21.79], [5.999, 2.964, 19.867], [3.527, 4.685, 17.974], [3.53, 3.59, 20.555], [6.779, 5.904, 17.354], [8.554, 4.546, 17.687], [6.308, 6.035, 19.359], [8.666, 5.711, 13.914], [4.304, 6.137, 12.855], [3.898, 3.59, 16.573], [0.515, 10.251, 15.38], [4.033, 9.974, 20.894], [7.049, 5.649, 13.184], [2.904, 6.496, 12.304], [9.671, 4.696, 12.746], [5.706, 0.435, 19.187], [6.466, 9.354, 17.201], [10.197, 1.475, 18.364], [7.999, 7.29, 17.793], [4.534, 4.622, 15.275], [9.598, 4.142, 16.598], [2.9, 7.394, 17.942], [4.074, 2.132, 17.955], [1.128, 10.411, 13.831], [9.242, 0.245, 15.372], [5.44, 6.824, 16.774], [4.552, 1.885, 15.463], [0.022, 6.059, 19.598], [9.131, 7.3, 13.767], [9.378, 0.488, 19.771], [2.948, 8.272, 16.509], [7.024, 1.404, 16.197], [1.372, 0.864, 16.395], [3.802, 9.814, 16.78]]}, "structure_after_r2SCAN": {"cell_angstrom": [10.5, 10.5, 31.0], "elements": "O Si Si O O Si Si O O Si O O O O O O Si Si O O O O O Si O O O O O Si O O Si Si Si O O O O O Si O Si O O Si O Si O O O O O O Si Si Si O Si O Si O O O O O Si Si Si O O O O O Hf O O O O O Hf O Hf O Hf O O O O Hf O O O O O Hf O Hf Hf O Hf O O Hf Hf O O O O Hf O O Hf O O Hf Hf O Hf Hf O Hf Hf O O O Hf O O O O Hf O Hf O O Hf Hf O O O O O O O Mo O O Mo O Mo Mo O O P O O O O O O P O O O O O O O O Mo Mo O O O", "tags": "1000100101101101111100110000111110100111001011001001100111001011001001112222122121212212112222211222212112121122122112121111112121122112221111111111111111111111111111111111111", "positions_angstrom": [[3.466, 2.715, 10.446], [0.858, 0.258, 6.761], [0.683, 7.931, 6.413], [0.767, 7.976, 8.044], [1.076, 1.239, 21.613], [5.648, 7.048, 6.668], [1.409, 3.101, 6.826], [3.012, 6.033, 10.762], [6.904, 7.275, 5.616], [4.74, 1.438, 13.802], [2.97, 8.048, 12.215], [8.52, 2.298, 8.289], [5.888, 2.048, 12.82], [8.392, 1.996, 13.51], [2.857, 6.079, 8.133], [4.99, 10.32, 13.879], [7.855, 8.734, 17.955], [7.33, 1.433, 12.408], [9.774, 8.751, 9.651], [5.491, 8.59, 11.911], [10.346, 3.455, 6.568], [1.143, 9.414, 5.879], [9.488, 2.91, 15.61], [2.889, 9.103, 10.987], [4.306, 6.373, 6.012], [8.108, 4.556, 7.067], [7.948, 8.412, 7.7], [8.141, 2.042, 5.816], [7.298, 10.325, 12.64], [8.052, 2.92, 9.738], [10.138, 6.393, 10.81], [3.239, 8.362, 9.544], [6.197, 8.029, 10.593], [8.178, 8.204, 6.08], [8.617, 1.631, 15.076], [1.36, 10.481, 8.284], [1.685, 6.778, 5.885], [3.341, 1.802, 13.052], [6.319, 9.375, 9.674], [1.956, 5.872, 13.058], [8.206, 0.493, 6.369], [6.148, 6.028, 7.816], [10.268, 4.81, 11.098], [6.993, 0.261, 7.464], [3.616, 0.028, 11.186], [6.114, 9.351, 13.201], [1.627, 2.932, 8.413], [8.802, 3.104, 6.892], [1.354, 9.396, 10.661], [5.395, 8.51, 7.397], [6.852, 3.969, 9.318], [1.429, 1.678, 10.979], [5.228, 6.904, 9.904], [9.749, 0.4, 6.883], [2.838, 5.842, 6.539], [1.88, 2.956, 10.009], [9.071, 7.329, 9.992], [7.712, 7.578, 10.88], [6.639, 9.308, 8.132], [1.596, 1.596, 6.193], [2.996, 1.507, 11.489], [2.412, 4.269, 6.253], [6.516, 8.191, 14.215], [7.658, 1.84, 10.873], [9.667, 7.594, 5.89], [8.064, 9.692, 5.374], [3.638, 6.773, 9.46], [0.899, 9.18, 9.134], [7.376, 5.182, 8.384], [8.502, 6.2, 8.94], [9.234, 3.839, 10.325], [1.198, 4.266, 10.633], [5.066, 6.467, 23.477], [4.736, 8.216, 25.288], [3.587, 9.966, 24.862], [7.545, 4.717, 25.242], [1.047, 4.637, 21.622], [9.989, 8.219, 25.285], [7.587, 9.97, 23.282], [7.613, 5.559, 15.356], [0.924, 1.217, 23.755], [0.643, 3.861, 17.216], [6.18, 4.716, 23.763], [3.899, 7.369, 15.083], [3.59, 2.966, 24.859], [2.292, 4.722, 25.238], [6.318, 8.013, 21.692], [7.593, 6.461, 23.28], [8.791, 4.702, 20.652], [5.717, 6.37, 14.356], [5.063, 2.967, 23.469], [5.062, 9.969, 23.477], [10.314, 6.47, 23.472], [2.291, 1.217, 25.228], [9.988, 4.722, 25.288], [2.474, 10.161, 21.139], [1.456, 3.232, 19.398], [8.843, 6.467, 24.865], [6.178, 1.219, 23.767], [9.986, 1.212, 25.283], [8.842, 2.968, 24.87], [6.31, 4.224, 17.394], [2.338, 2.971, 23.276], [6.533, 9.776, 20.789], [5.43, 4.483, 19.418], [7.594, 2.967, 23.284], [9.3, 2.284, 19.96], [10.314, 2.971, 23.48], [8.572, 10.414, 20.596], [1.98, 2.077, 17.84], [10.308, 9.967, 23.467], [7.547, 8.216, 25.234], [2.244, 2.878, 21.251], [2.338, 9.964, 23.275], [2.342, 6.466, 23.275], [7.71, 2.981, 21.133], [10.217, 4.216, 19.253], [4.732, 1.221, 25.288], [7.581, 6.567, 21.023], [3.59, 6.466, 24.863], [6.371, 1.28, 21.542], [5.803, 0.518, 16.941], [0.604, 6.617, 21.122], [9.091, 9.807, 18.087], [2.773, 0.942, 19.29], [10.12, 5.271, 15.351], [0.929, 4.721, 23.761], [7.289, 8.44, 19.439], [2.295, 8.219, 25.232], [9.318, 7.368, 21.138], [1.563, 8.283, 21.568], [8.841, 9.966, 24.864], [7.544, 1.221, 25.243], [4.725, 1.478, 19.984], [0.701, 9.912, 19.844], [4.734, 4.712, 25.282], [0.928, 8.22, 23.757], [6.176, 8.218, 23.763], [1.4, 8.719, 15.976], [3.582, 1.368, 21.681], [2.674, 3.297, 16.054], [6.369, 4.735, 21.446], [6.462, 2.867, 19.581], [3.972, 4.722, 17.87], [3.983, 3.48, 20.341], [7.146, 5.849, 17.178], [8.926, 4.553, 17.5], [6.803, 5.988, 19.112], [8.909, 5.765, 13.798], [4.494, 6.144, 12.773], [4.306, 3.637, 16.47], [0.873, 10.278, 15.111], [4.473, 9.861, 20.582], [7.301, 5.738, 13.02], [3.057, 6.451, 12.298], [9.868, 4.643, 12.687], [6.118, 0.368, 18.906], [6.826, 9.332, 16.887], [10.703, 1.291, 17.986], [8.384, 7.27, 17.434], [4.938, 4.588, 15.104], [9.932, 4.168, 16.372], [3.191, 7.39, 17.845], [4.439, 2.119, 17.777], [1.394, 10.198, 13.52], [9.619, 0.322, 15.141], [5.8, 6.772, 16.611], [4.852, 1.888, 15.348], [0.496, 5.994, 19.292], [9.402, 7.347, 13.642], [9.827, 0.372, 19.422], [3.204, 8.272, 16.416], [7.366, 1.404, 16.004], [1.876, 0.95, 15.888], [4.093, 9.788, 16.688]]}, "run_times": ["melt and quench of 2 cells with the learned potential PET-MAD, 64 runs (175 atoms): 2,249 to 5,786 s each on 4 vCPUs (AMD EPYC, Intel Xeon).", "r²SCAN relaxation, 127 runs (175 atoms): 171 to 1,363 s each on 16 vCPUs (AMD EPYC, Intel Xeon).", "HSE06 single point, 3 runs (175 atoms): 626 to 751 s each on 16 vCPUs (AMD EPYC).", "r²SCAN relaxation (175 atoms): 1,046 s on 16 vCPUs (Intel Xeon)."]}